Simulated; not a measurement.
{"formula": "SbI3", "space_group": "R-3", "property": "orbital make-up of the electronic states", "method": {"name": "r²SCAN+rVV10, with Löwdin's projections of the states", "program": "our DFT code", "known_error": "In our tests on 61 crystals, our DFT code and VASP agreed within 0.05 eV on a centre and 1 point on a share nine times in ten, but another choice of orbitals often changes a share by 10 to 60% of itself, and typically moves a centre by 0.1 eV, or by 0.3 for an early metal's d and 0.7 for a metal's p."}, "notes": ["Our DFT code projects the states on free atoms' orbitals, made orthogonal by Löwdin's method, and our own script averages over energy, so counts and shares are approximate.", "A shell's centre is the mean energy of the middle 80% of its filled states, over all its element's atoms, and its marks are the means around their 10% and 90% points. Its count includes its share of the bonds, so a formally empty shell has one too.", "Energies are from the valence-band top, and states are counted down to −17 eV. A shell may have gaps between its marks, so its centre is a mean and needn't be a level. Weight in a distant band can pull a mark far out, and the centre too.", "The shares of the highest filled and the lowest empty state are means over any states that are degenerate with them. Those within 0.3 eV can differ, since a flatter band nearby can outweigh that state.", "The rest of the states lies in shells that aren't named, such as most elements' outer s, or in no orbital, as between the atoms.", "These states are calculated without spin–orbit coupling, which would split I 5p and Sb 5p.", "The remaining notes are on the crystal's structure and ground state.", "The gap of a halide in r²SCAN+rVV10 is typically 25 to 35% too narrow, by our tests.", "With spin–orbit coupling a gap in r²SCAN+rVV10 is usually too narrow, so it needn't be nearer the real one than the gap without."], "values": {"filled_shells": {"Sb 5s": {"electrons_per_atom": 2.0, "centre_eV": -8.1, "lower_mark_eV": -12.0, "upper_mark_eV": -0.6}, "Sb 5p": {"electrons_per_atom": 2.4, "centre_eV": null, "lower_mark_eV": null, "upper_mark_eV": -2.4}, "I 5p": {"electrons_per_atom": 5.2, "centre_eV": -1.75, "lower_mark_eV": -3.8, "upper_mark_eV": -0.5}}, "shares_within_0.3_eV_of_the_valence_band_top_percent": {"I 5p": 84, "Sb 5s": 14, "Sb 5p": 1, "the rest": 1}, "shares_within_0.3_eV_of_the_conduction_band_bottom_percent": {"Sb 5p": 60, "I 5p": 33, "the rest": 7}, "shares_of_the_highest_filled_state_percent": {"I 5p": 82, "Sb 5s": 17, "the rest": 1}, "shares_of_the_lowest_empty_state_percent": {"Sb 5p": 63, "I 5p": 30, "the rest": 8}}, "structure": {"cell": {"a": 7.424, "c": 20.703}, "sites": [["Sb", "6c", 0, 0, 0.1683], ["I", "18f", 0.0058, 0.3366, 0.919]], "relaxed_in": "r²SCAN+rVV10", "starting_structure": "a measured one from the Crystallography Open Database"}, "ground_state": {"method": "r²SCAN+rVV10", "program": "our DFT code", "energy_above_hull_meV_per_atom": 0, "magnetic_order": "none"}, "notes_on_the_results": {"notes": ["Part of Sb 5p lies far down, among the s bands, which pull its lower mark down to −10.0 eV, and can pull its centre too, which comes out at −3.86 eV, so neither is given as a value."]}, "run_times": {"this_property": ["Our DFT code, r²SCAN+rVV10 single point with density of states (8 atoms, 4×4×4 k-mesh, 9×9×9 k-mesh for the density of states): 19 s on 16 vCPUs (AMD EPYC)."]}}